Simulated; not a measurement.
{"formula": "Ra3USe7", "space_group": "Imm2", "property": "magnetic ground state among collinear orders", "method": {"name": "r²SCAN+rVV10", "program": "dft", "known_error": "On compounds of Ce, Yb and the actinides in our tests, it told rightly whether a magnet has a net moment or is an antiferromagnet in 29 of 41, and gave moments to 30 of 43 that have no magnetic order."}, "notes": ["The moments are spins alone, and a site's is that within a sphere whose radius is about 0.4 of its atom's shortest bond.", "A label such as Se3 counts that element's sites, in the structure's order.", "The values with spin–orbit coupling rest on a further run, with no atom moved and the spins started along c. All the others leave it out. A small change in an actinide's spin doesn't show that the coupling matters little.", "Nearly all the compounds of Ra from which the hull is built are copies of like elements' compounds, so a missing competing phase is likelier than usual.", "A partly filled 5f shell has several states in r²SCAN, and a calculation can end in one that is up to 0.1 eV per atom above the lowest, with another gap and another ranking of the magnetic orders.", "The moments on uranium are the spins alone, without the orbital moment, which opposes the spin and is usually as large or larger. The real moments on uranium, and their order, may be quite different, or they may vanish.", "The fillings of the 5f orbitals in these states weren't compared, so some of the difference between them may not be a coupling of the spins.", "r²SCAN puts the filled 5f levels of uranium too high and the empty ones too low, so the real gap may be much wider than r²SCAN's."], "caution": "Some of these results are doubtful; see the notes after them.", "structure": {"cell": {"a": 5.875, "b": 12.625, "c": 9.644}, "sites": [["Ra", "2a", 0, 0, 0], ["Ra", "4d", 0, 0.2577, 0.2942], ["U", "2b", 0, 0.5, 0.9139], ["Se", "2a", 0, 0, 0.3599], ["Se", "4c", 0.2969, 0, 0.6928], ["Se", "4d", 0, 0.2728, 0.9491], ["Se", "4d", 0, 0.4056, 0.6232]], "relaxed_in": "r²SCAN+rVV10", "starting_structure": "a guess, made by putting other elements into another crystal's structure, with its cell estimated from like compounds, by learned potentials and a fit to DFT's volumes"}, "values": {"magnetic_order": "antiferromagnetic", "kind_of_order_is_decided_in_this_method": true, "net_moment_μB_per_formula_unit": 0.0, "site_moments_μB": {"U": [1.99, -1.99], "Se3": [0.03, -0.03]}, "with_spin_orbit": {"sizes_of_spin_moments_μB": {"U": 1.86}}, "without_it_on_the_same_k_points": {"sizes_of_spin_moments_μB": {"U": 1.99}}, "list_of_orders": [{"order": "spins opposed in none of the U–U pairs at 5.86 Å and all at 8.48 Å", "energy_meV_per_magnetic_atom": -113}, {"order": "the ground state's order (spins opposed in none of the U–U pairs at 5.86 Å and half at 8.48 Å)", "energy_meV_per_magnetic_atom": -113}, {"order": "parallel spins", "energy_meV_per_magnetic_atom": 0}, {"order": "spins opposed in all of the U–U pairs at 5.86 Å and half at 8.48 Å", "energy_meV_per_magnetic_atom": 18.8}]}, "ground_state": {"method": "r²SCAN+rVV10", "program": "dft", "energy_above_hull_meV_per_atom": 18}, "notes_on_the_results": {"notes": ["By their coarse meshes of k-points, the list's energies can be several meV off.", "Spins are parallel out to 5.87 Å, and opposed in half of the U–U pairs at 8.47 Å and in all at 9.64 Å. The spins form alternating (011) layers, 7.7 Å apart. The pairs that Se bridges at over 140° are U–Se–U at 5.87 Å (160°), all parallel.", "This is the lowest state found from five collinear starts. The list's distances and energies, per U, are from rougher runs with fewer k-points, on the structure relaxed from parallel spins. With the two compared states relaxed and with the full k-points, this state lies 128 meV per U below parallel spins. The list leaves out the state without moments, which lies at +1229.", "The ground state's band edges weren't searched for again with spin–orbit coupling, so its gap with that may be too wide."]}}